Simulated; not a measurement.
{"formula": "Ag3Zn2", "space_group": "C2/c", "property": "orbital make-up of the electronic states", "method": {"name": "r²SCAN, with Löwdin's projections of the states", "program": "our DFT code", "known_error": "In our tests on 61 crystals, our DFT code and VASP agreed within 0.05 eV on a centre and 1 point on a share nine times in ten, but another choice of orbitals often changes a share by 10 to 60% of itself, and typically moves a centre by 0.1 eV, or by 0.3 for an early metal's d and 0.7 for a metal's p."}, "notes": ["Our DFT code projects the states on free atoms' orbitals, made orthogonal by Löwdin's method, and our own script averages over energy, so counts and shares are approximate.", "A shell's centre is the mean energy of the middle 80% of its filled states, over all its element's atoms, and its marks are the means around their 10% and 90% points. Its count includes its share of the bonds, so a formally empty shell has one too.", "In our tests against measurement (in arXiv:1505.05245 and arXiv:2007.11150), r²SCAN put the d states of Zn and Cd 1.6 to 3.2 eV too high.", "Energies are from the Fermi level, and states are counted down to −12 eV, or −17 for Zn 3d. A shell may have gaps between its marks, so its centre is a mean and needn't be a level. Weight in a distant band can pull a mark far out, and the centre too.", "Densities of states are of both spins, and are converged to about 5%, except beside narrow peaks and in dips. Those at the Fermi level are averaged over about 0.1 eV, so beside a steep edge they take in its tail."], "caution": "Some of these results are doubtful; see the notes after them.", "structure": {"cell": {"a": 9.724, "b": 4.711, "c": 7.398, "beta": 110.11}, "sites": [["Ag", "4e", 0, 0.2036, 0.25], ["Ag", "8f", 0.189, 0.1892, 0.6467], ["Zn", "8f", 0.1055, 0.3105, 0.9541]], "relaxed_in": "r²SCAN", "starting_structure": "a calculated one from the Alexandria database"}, "values": {"filled_shells": {"Ag 4d": {"electrons_per_atom": 9.9, "centre_eV": -5.21, "lower_mark_eV": -6.6, "upper_mark_eV": -4.0}, "Zn 3d": {"electrons_per_atom": 10.0, "centre_eV": -7.76, "lower_mark_eV": -8.1, "upper_mark_eV": -7.0}}, "states_at_the_fermi_level_per_eV_per_atom": 0.26, "mean_states_per_eV_per_atom_in_ranges_from_the_fermi_level": {"−1.5 to 0 eV": 0.27, "−0.3 to 0 eV": 0.25, "0 to 0.3 eV": 0.25, "0 to 1.5 eV": 0.24}, "shares_at_the_fermi_level_percent": {"Ag 4d": 9, "Zn 3d": 1, "the rest": 91}, "states_at_the_fermi_level_per_eV_per_atom_of_its_element": {"Ag 4d": 0.037, "Zn 3d": 0.005}}, "ground_state": {"method": "r²SCAN", "program": "our DFT code", "energy_above_hull_meV_per_atom": 17, "magnetic_order": "none"}, "notes_on_the_results": {"notes": ["Within 1.5 eV of the Fermi level the density of states, per eV and atom and averaged over about 0.1 eV, is highest (0.29) at −0.80 eV. Within 1.5 eV of the Fermi level it is lowest (0.21) at the upper end of that range.", "The rest of the states lies in shells that aren't named, such as most elements' outer s, or in no orbital, as between the atoms. At the Fermi level it is so large that the named shells are a poor description. Most metals' empty p shells aren't projected on, so their neighbours' counts and shares take in part of that weight."]}, "run_times": {"this_property": ["Our DFT code, r²SCAN single point with density of states (10 atoms, 405 k-points, 2,560-point k-mesh for the density of states): 72 s on 16 vCPUs (Intel Xeon)."]}}